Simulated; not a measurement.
{"formula": "MgF2", "space_group": "P4_2/mnm", "property": "the optical frequencies, with the atoms that move in each", "method": {"name": "lattice dynamics at Γ, starting from the crystal as relaxed in PBE0", "program": "our DFT code", "run_in": "PBE0", "as_run": ["Our DFT code calculated the vibrations at Γ by perturbation theory in PBE0, for the relaxed crystal."], "in_general": "The harmonic frequencies at the zone centre of the primitive cell are calculated in the ground state's own method and magnetic order, for a metal or an insulator. They leave out the longitudinal shift, anharmonicity and the rest of the zone, so they can't show that a crystal is stable. Against 15 or more crystals' measurements, r²SCAN's and HSE06's highest frequency was typically 2 or 3% off, more if soft. Our DFT code gives the force constants, or VASP the forces on displaced atoms, from which our own scripts take them. The scripts impose the crystal's symmetry and the acoustic sum rule, and find the modes."}, "notes": ["Our DFT code calculated the vibrations at Γ by perturbation theory in PBE0, for the relaxed crystal."], "values": {"lowest_optical_vibration_at_Γ_in_cm⁻¹": 95, "highest_vibration_at_Γ_without_the_longitudinal_shift_in_cm⁻¹": 511}, "structure": {"cell": {"a": 4.639, "c": 3.056}, "sites": [["Mg", "2a", 0, 0, 0], ["F", "4f", 0.3034, 0.3034, 0]], "relaxed_in": "PBE0", "starting_structure": "a measured one from the Crystallography Open Database"}, "notes_on_the_results": {"notes": ["Optical vibrations at Γ in cm⁻¹, each with the element that has the largest share of its kinetic energy: 95 (100% F), 207 (57% Mg), 247 (×2, 70% F), 288 (×2, 100% F), 303 (100% F), 393 (61% Mg), 397 (100% F), 403 (×2, 91% Mg), 416 (57% F), 444 (×2, 60% F), 511 (100% F). In a polar crystal these are the transverse frequencies.", "Each element's frequency in cm⁻¹, if one of its atoms moved in every primitive cell, all in step, with the other atoms held, as a root mean square over sites and directions: Mg 338 and F 318. That leaves out the forces between an atom and its own copies, the nearest 3.1 Å away, so an atom that moved alone could be far faster. The root mean square of all the frequencies at Γ, with the three acoustic ones as zero, is 325 cm⁻¹."]}, "run_times": {"this_calculation": ["Our DFT code, PBE0 DFPT Γ-point phonons with their ground state (6 atoms, 128 k-points): 50 s on 16 vCPUs (Intel Xeon)."]}}